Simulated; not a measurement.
{"formula": "Na3ScF6", "space_group": "P2_1/c", "property": "point defect", "of": {"defect": "interstitial H"}, "method": {"name": "DD-RSH-CAM supercell at one k-point, with the atoms held where r²SCAN left them after a search in PBEsol, and corrected for its size", "program": "VASP 6.6.1, with our DFT code for the band gap and the permittivities, and pydefect 0.10.1 for the correction", "known_error": "Hydrogen's levels were 0.13 eV from measured ones on average in eight semiconductors, though in wide gaps it came out deep where a shallow state is also seen."}, "notes": ["Charges from +1 to −1 were calculated, in a supercell of 80 atoms whose images lie 11.1 Å apart. There, at one mean-value k-point, away from Γ, VASP relaxed eleven defect structures with PBEsol, and then, with r²SCAN, the best at each charge that the defect held. A relaxation stops, often at its first step in the second functional, once it is predicted to gain under 4 meV more in the first or 8 meV in the second, and that gain is counted. One that runs out of steps may have up to 50 meV left. The size correction (after Kumagai and Oba) uses a static permittivity of 7 to 67 by axis.", "Only its likeliest places were calculated, so a lower one may have been missed. Only the nearest neighbours are listed, so longer bonds may be left out.", "In our tests on seven alkali halides, DD-RSH-CAM's gap was within 0.45 eV of the measured one in five, and 0.8 and 1.3 eV too wide in the two fluorides. So this gap may be too wide, and levels may lie nearer one edge or both than is given.", "The remaining notes are on the crystal's structure and ground state.", "The gap of a halide in r²SCAN is typically 25 to 35% too narrow, by our tests."], "caution": "Some of these results are doubtful; see the notes after them.", "values": {"host_band_gap_eV": 13.93, "stable_charges": [1, -1], "transition_levels": [{"charges": "+1/-1", "above_valence_band_eV": 9.84, "below_conduction_band_eV": 4.09}]}, "structure": {"cell": {"a": 5.536, "b": 5.792, "c": 9.666, "beta": 123.73}, "sites": [["Na", "2a", 0, 0, 0], ["Na", "4e", 0.221, 0.0596, 0.7399], ["Sc", "2d", 0.5, 0, 0.5], ["F", "4e", 0.1474, 0.1792, 0.4455], ["F", "4e", 0.2483, 0.7137, 0.4198], ["F", "4e", 0.3966, 0.0682, 0.2681]], "relaxed_in": "r²SCAN", "starting_structure": "a measured one from the Crystallography Open Database"}, "ground_state": {"method": "r²SCAN", "program": "our DFT code", "energy_above_hull_meV_per_atom": 0, "magnetic_order": "none"}, "notes_on_the_results": {"notes": ["VASP then ran DD-RSH-CAM on three of the defect's structures and on the perfect cell, with the atoms held. Those are the states that were stable in r²SCAN or might become so, and the hybrid hasn't tested any other charge. The valence-band top is the perfect cell's highest level, moved by r²SCAN's step from its k-point to the true top, and the gap of 13.9 eV is DD-RSH-CAM's by our DFT code. DD-RSH-CAM's share of exact exchange falls from 100% at short range to 50% at long range, which is the inverse of the crystal's electronic permittivity, and is half way between at 0.3 Å.", "As the Fermi level rises through the gap, the defect's charge goes from +1 to −1. (+1/−1) lies 9.84 eV above the valence-band top and 4.09 eV below the conduction-band bottom. It takes more than one electron at once (negative U), and there the charge 0 lies 1.03 eV higher.", "Counting from the valence-band top, the study from r²SCAN's energies, in HSE06's gap of 9.3 eV, has (+1/−1) at 6.39 eV. That puts (+1/−1) 2.94 eV below HSE06's conduction-band bottom.", "At a charge of +1, it has 2 F at 1.15 Å. At a charge of −1, it has 1 Sc at 1.90 Å, 2 Na at 2.13 to 2.24 Å and 1 F at 2.28 Å, and one F atom has moved 0.8 Å away from it.", "At a charge of +1, DD-RSH-CAM leaves a force of 1.0 eV/Å, net of any in the perfect cell, on an atom, so that state might gain up to some tenths of an eV by relaxing."]}, "run_times": {"this_property": ["Our DFT code, r²SCAN DFPT permittivity and Born charges with their ground state (20 atoms, 36 k-points, further k-points of its own for the field's response): 10 s on 16 vCPUs (AMD EPYC).", "Our DFT code, RPA@r²SCAN dielectric matrix at one q-point with its ground state (20 atoms, 2 k-points, 1,075 empty bands, 150 eV screening cutoff): 24 s on 16 vCPUs (AMD EPYC).", "Our DFT code, DD-RSH-CAM single point (20 atoms, 24 k-points): 84 s on 16 vCPUs (Intel Xeon).", "Our DFT code, DD-RSH-CAM's screened stand-in single point with band energies (20 atoms, 24 k-points, bands at 8 k-points): 1.8 min on 16 vCPUs (AMD EPYC).", "Our DFT code, r²SCAN single point (20 atoms, 36 k-points): 8 s on 4 vCPUs (AMD EPYC).", "Our DFT code, HSE06 single point with band energies (20 atoms, 24 k-points, bands at 8 k-points): 95 s on 16 vCPUs (AMD EPYC).", "Our DFT code, r²SCAN single point with band energies (20 atoms, 72 k-points, bands at 4 k-points): 17 s on 4 vCPUs (AMD EPYC).", "Our DFT code, r²SCAN DFPT Γ-point phonons, permittivity and Born charges with their ground state (20 atoms, 36 k-points, further k-points of its own for the field's response): 33 s on 16 vCPUs (AMD EPYC).", "pydefect, finite-size charge corrections, 13 runs: 2 to 3 s each on 4 vCPUs, summing to 28 s.", "Its runs, timed or not, include those on the perfect crystal, and the semilocal search for the defect's structures."]}}